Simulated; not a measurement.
{"formula": "SbP", "space_group": "C2/m", "property": "band gap", "method": {"name": "HSE06, without phonons or spin–orbit coupling, but for the values that name the coupling", "program": "dft", "known_error": "In our tests HSE06 closed several narrow gaps, of up to 0.3 eV, and an optical one of 0.75 eV. A zero can also be false where the real crystal has a lower symmetry."}, "structure": {"cell": {"a": 11.768, "b": 3.194, "c": 5.713, "beta": 106.49}, "sites": [["Sb", "4i", 0.0712, 0, 0.2507], ["P", "4i", 0.2695, 0, 0.1381]], "relaxed_in": "r²SCAN+rVV10", "starting_structure": "a calculated one from the Alexandria database"}, "values": {"band_gap_eV": 0.0, "band_gap_with_spin_orbit_eV": 0.0}, "ground_state": {"method": "r²SCAN+rVV10", "program": "dft", "energy_above_hull_meV_per_atom": 73, "band_gap_eV": 0.0, "band_gap_with_spin_orbit_eV": 0.0, "magnetic_order": "none"}, "notes_on_the_results": {"notes": ["When HSE06 is made self-consistent with spin–orbit coupling, there is still no gap."]}, "run_times": {"this_property": ["HSE06 single point with band energies (4 atoms, 196 k-points, bands at 7 k-points): 13 s on 16 vCPUs (AMD EPYC).", "r²SCAN+SOC single point with band energies (4 atoms, 288 k-points, with a search for the band edges over many further k-points): 5 s on 16 vCPUs (AMD EPYC).", "HSE06+SOC single point with band energies (4 atoms, 196 k-points, bands at 5 k-points): 2.9 min on 16 vCPUs (Intel Xeon).", "r²SCAN single point (4 atoms, 96 k-points): 3 s on 4 vCPUs (AMD EPYC).", "r²SCAN single point (4 atoms, 2,304 k-points): 9 s on 16 vCPUs (AMD EPYC).", "r²SCAN single point with band energies (4 atoms, 432 k-points, bands at 594 k-points): 16 s on 16 vCPUs (Intel Xeon).", "Together these used 58 vCPU-minutes."]}}